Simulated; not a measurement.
{"formula": "Mg(IO3)2·4H2O", "space_group": "P2_1/c", "property": "relaxed structure and formation energy", "method": {"name": "r²SCAN+rVV10", "program": "dft", "known_error": "On molecular and organic crystals with hydrogen in our tests, none with a Hubbard U, it put 14 formation energies 0.1 eV per atom below their measured enthalpies, and made volumes 5% too small, on average. Its competing phases and elements may have used any of our builds. Put on one zero, their energies agreed within 0.13 meV per atom in nine of ten, but about one magnetic run in fifty ended in another state."}, "notes": ["A learned potential took the relaxation's first steps, and DFT finished it. No distortion of lower symmetry was looked for, except any that an order of spins or orbitals brings, so the crystal may be unstable against one.", "The values with spin–orbit coupling rest on a further run, with no atom moved. All the others leave it out.", "The hull is built from a list of measured and predicted phases of these elements, in the same method. Most of those were relaxed by a learned potential and then loosely by DFT, which in a few left the potential's cell as it was.", "The formation energy leaves out zero-point energy, which matters with so much hydrogen.", "The cohesive energy is relative to free atoms, and not to free molecules.", "A label such as H1 counts that element's sites, in the structure's order.", "Our list of phases has no other structure of this formula, so none was compared.", "In a crystal of molecules, the gap in r²SCAN+rVV10 was typically 35 to 45% narrower than by G₀W₀ in our tests."], "structure": {"cell": {"a": 8.262, "b": 6.383, "c": 8.411, "beta": 100.2}, "sites": [["Mg", "2a", 0, 0, 0], ["H", "4e", 0.0089, 0.1176, 0.3132], ["H", "4e", 0.1572, -0.0043, 0.7585], ["H", "4e", 0.2662, 0.6182, 0.7255], ["H", "4e", 0.2765, 0.7261, 0.5567], ["I", "4e", 0.3413, 0.1842, 0.5346], ["O", "4e", 0.064, 0.5795, 0.2881], ["O", "4e", 0.1193, 0.2162, 0.485], ["O", "4e", 0.2343, 0.6039, 0.6081], ["O", "4e", 0.3432, 0.5748, 0.9412], ["O", "4e", 0.3542, 0.1086, 0.7438]], "relaxed_in": "r²SCAN+rVV10", "before_relaxation": {"source": "a calculated one from the Materials Project", "space_group": "P2_1/c", "cell": {"a": 8.435, "b": 6.702, "c": 8.538, "beta": 100.09}, "sites": [["Mg", "2a", 0, 0, 0], ["H", "4e", 0.0103, 0.1181, 0.3137], ["H", "4e", 0.1513, 0.0012, 0.7564], ["H", "4e", 0.2636, 0.6179, 0.7222], ["H", "4e", 0.2716, 0.7269, 0.5559], ["I", "4e", 0.3366, 0.1774, 0.5319], ["O", "4e", 0.0594, 0.5723, 0.2861], ["O", "4e", 0.1188, 0.2225, 0.4791], ["O", "4e", 0.2319, 0.6066, 0.6054], ["O", "4e", 0.3377, 0.5743, 0.9438], ["O", "4e", 0.3458, 0.1139, 0.7413]]}}, "values": {"formation_energy_eV_per_atom": -1.059, "energy_above_hull_meV_per_atom": 1, "cohesive_energy_eV_per_atom": 3.53, "band_gap_eV": 4.66, "gap_is_direct": false, "least_direct_gap_eV": 4.73, "density_g_per_cm3": 3.39, "volume_Å3_per_atom": 10.39, "magnetic_order": "none", "formation_energy_with_spin_orbit_eV_per_atom": -1.053, "band_gap_with_spin_orbit_eV": 4.58, "least_direct_gap_with_spin_orbit_eV": 4.66, "dimensions_of_bonding": 0, "is_polar": false, "nearest_neighbours_Å": {"H–O": 0.98, "I–O": 1.81, "Mg–O": 2.01}, "neighbours": {"Mg": "6 O (2 at 2.01, 2 at 2.08 and 2 at 2.09 Å) [MgO₆ octahedron, angles 84 to 96°]", "H1 and H4": "1 O at 0.98 to 0.99 Å, facing 1 O at 1.69 to 1.75 Å (O–H···O 172°)", "H2 and H3": "1 O at 0.98 Å, facing 1 O at 1.80 to 1.83 Å (O–H···O 165 to 167°)", "I": "3 O (1 at 1.81, 1 at 1.82 and 1 at 1.83 Å) [IO₃ trigonal pyramid]", "O1 and O3": "2 H at 0.98 to 0.99 Å (107 to 108° apart) and 1 Mg at 2.01 to 2.09 Å", "O2": "1 H at 1.69 Å (bonded to another atom), 1 I at 1.82 Å and 1 Mg at 2.08 Å", "O4 and O5": "1 H at 1.75 to 1.80 Å (bonded to another atom) and 1 I at 1.81 to 1.83 Å"}, "lowest_mixture_of_other_formulas": [{"formula": "Mg(IO3)2·2H2O", "space_group": "P-1", "share_of_atoms": 0.714, "formation_energy_eV_per_atom": -1.057, "structure_is_by_analogy": true}, {"formula": "H2O", "space_group": "R-3", "share_of_atoms": 0.286, "formation_energy_eV_per_atom": -1.067, "structure_is_from": "the Materials Project"}], "energy_above_that_mixture_meV_per_atom": 1}, "measured": ["Measured: density 3.3 g/cm³ (monoclinic, 291.65 K).", "Measured: density 3.3 g/cm³ (286.65 K)."], "notes_on_the_results": {"notes": ["Through its 6 O, Mg shares corners with 2 I. Through its 3 O, I shares a corner with 1 Mg.", "The strongest bonds, judged by their lengths, form separate MgH₈I₂O₁₀ groups, and the shortest contact between those is H–O at 1.69 Å. Between atoms other than H it is O–O at 2.66 Å.", "The formation energy is relative to hcp Mg, H₂ molecules, solid I₂ and O₂ molecules.", "The relaxed crystal is itself among the listed phases, one from the Materials Project, and the Materials Project or the COD lists a sample in its space group.", "No moments survive from a start with parallel spins.", "The band gap is indirect, from Γ to the zone-boundary point k = (0.5, 0, 0). The least direct gap lies at Γ. Here k is in the reciprocal axes of the conventional cell."]}, "run_times": {"relaxation_and_ground_state": ["The learned potential PET-MAD, first guess at the structure, which DFT may not use (42 atoms): 14 s on 4 vCPUs (Intel Xeon).", "r²SCAN+rVV10 single point (42 atoms, 24 k-points, spin-polarised): 7 s on 16 vCPUs (AMD EPYC).", "r²SCAN+rVV10 single point (42 atoms, 18 k-points): 24 s on 4 vCPUs (Intel Xeon Platinum 8488C).", "r²SCAN+rVV10 relaxation, 2 runs (42 atoms): 27 s (24 k-points, 10 steps) and 36 s (90 k-points, 2 steps) on 16 vCPUs.", "r²SCAN+rVV10 single point with band energies (42 atoms, 24 k-points, bands at 73 k-points): 62 s on 4 vCPUs (Intel Xeon).", "r²SCAN+rVV10 single point with band energies (42 atoms, 24 k-points, bands at 20 k-points): 10 s on 16 vCPUs (AMD EPYC).", "r²SCAN+rVV10+SOC single point with band energies (42 atoms, 18 k-points, bands at 14 k-points): 4 s on one H100 GPU.", "Together these used 28 vCPU-minutes and 4 s of an H100."]}}